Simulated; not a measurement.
{"material": "amorphous Zr₀.₆Si₀.₄O₁.₇₁N₀.₁₉ on 4H-SiC", "family": "amorphous insulators on GaN and silicon carbide", "design": {"channel": "4H-SiC", "host": "Zr", "guest": "Si", "share": 0.4, "nitrogen": 0.1}, "what": "one periodic stack of amorphous Zr₀.₆Si₀.₄O₁.₇₁N₀.₁₉ and 4H-SiC(0001), with two interfaces", "formula": "Zr21C120H24N8O70Si134", "method": "Quenched from the melt with the learned potential PET-MAD, and partly relaxed in r²SCAN with the channel's inner planes held. The barriers use this stack's line-up, HSE06 edges for the channel, and dielectric-dependent PBE0 edges for the vibrating glass. The channel is two mirrored halves, whose backs are capped with hydrogen and face each other across a gap.", "check_against_measurements": {"summary": "Barriers for holes were compared with 18 photoemission values from three groups, mostly of simple oxides on GaN. A change of insulator within one group's values was 0.63 eV off, against 1.03 eV for predicting no change, but among the metal oxides alone it was hardly better than predicting no change. Barriers for electrons failed the same check (1.6 eV off, no better than no change), and oxynitrides, the interface's own dipole and the other properties are unchecked.", "properties": {"barrier for holes": {"bar": "missed, with an error in a change of 0.63 eV, where 0.5 was allowed and predicting no change gives 1.03", "least_change_taken_as_resolved": "0.65 eV"}}, "failed": {"barrier for electrons": "an error in a change of 1.63 eV, against a bar of 0.50 and 1.60 for predicting no change"}}, "known_limit": "Against 12 measured cases on GaN and SiC, ten of this method's conduction edges were within about 0.8 eV, as often high as low. MgO's was about 3 eV too low, and that of an oxide of Al and Ti 1.5 eV too high. So a change in the barrier for electrons between insulators was no better than predicting none.", "caveats": ["By our own rule, a cell is partly crystallised if its cations' strongest Bragg peak is over half a perfect crystal's. Glassy ones have 0.15 to 0.4 of it, and some lie between.", "The hybrid's gaps of these glasses can miss those of real films by about 2 eV either way. Silica's is 9.9 eV against a measured 8.9 (Afanas'ev and Stesmans, 2000), and MgO's barriers on GaN are 2.3 eV for holes and 0.1 for electrons, against a measured 1.2 and 2.8 (Supardan and colleagues, 2019)."], "quench_ps": 13.8, "partly_crystallised": false, "strongest_bragg_peak_of_the_cations": 0.307, "barriers_ev": {"electrons": 1.141, "holes": 1.764}, "r2scan_gap_at_one_k_point_ev": 2.644, "largest_force_left_ev_angstrom": 0.141, "structure_from_learned_potential": {"lattice_angstrom": [[9.228, 5.328, 0.0], [-9.228, 5.328, 0.0], [0.0, 0.0, 45.747]], "sites_fractional": [["Si", 0.9955, 0.5026, 0.6009], ["Si", 0.1665, 0.8345, 0.5994], ["Si", 0.9983, 0.0047, 0.6001], ["Si", 0.1656, 0.3368, 0.5976], ["Si", 0.3302, 0.6699, 0.5967], ["Si", 0.3325, 0.1661, 0.5989], ["Si", 0.5, 0.5027, 0.5984], ["Si", 0.6637, 0.8336, 0.5987], ["Si", 0.5008, 0.0013, 0.5996], ["Si", 0.6676, 0.3363, 0.5992], ["Si", 0.8317, 0.6715, 0.5978], ["Si", 0.8322, 0.1689, 0.6002], ["C", 0.1622, 0.6667, 0.5848], ["C", 0.3334, 0.0003, 0.5859], ["C", 0.1667, 0.1687, 0.5854], ["C", 0.3333, 0.5033, 0.5851], ["C", 0.4985, 0.8352, 0.5848], ["C", 0.4992, 0.3342, 0.5859], ["C", 0.6647, 0.6688, 0.5845], ["C", 0.8313, 0.0016, 0.586], ["C", 0.6659, 0.1684, 0.5858], ["C", 0.832, 0.5027, 0.5853], ["C", 0.0015, 0.8386, 0.5862], ["C", 0.9973, 0.336, 0.586], ["Si", 0.1652, 0.6663, 0.5438], ["Si", 0.3333, 0.9998, 0.5442], ["Si", 0.1665, 0.1666, 0.5441], ["Si", 0.3334, 0.5006, 0.5437], ["Si", 0.4999, 0.834, 0.5437], ["Si", 0.5, 0.3333, 0.5442], ["Si", 0.6662, 0.667, 0.5437], ["Si", 0.833, 0.0004, 0.5444], ["Si", 0.6667, 0.1669, 0.5443], ["Si", 0.8334, 0.5001, 0.5441], ["Si", 0.0006, 0.8346, 0.5444], ["Si", 0.999, 0.3339, 0.5444], ["C", 0.1667, 0.5, 0.5304], ["C", 0.3333, 0.8333, 0.5304], ["C", 0.1667, 1.0, 0.5304], ["C", 0.3333, 0.3333, 0.5304], ["C", 0.5, 0.6667, 0.5304], ["C", 0.5, 0.1667, 0.5304], ["C", 0.6667, 0.5, 0.5304], ["C", 0.8333, 0.8333, 0.5304], ["C", 0.6667, 1.0, 0.5304], ["C", 0.8333, 0.3333, 0.5304], ["C", 0.0, 0.6667, 0.5304], ["C", 0.0, 0.1667, 0.5304], ["Si", 0.1667, 0.5, 0.489], ["Si", 0.3333, 0.8333, 0.489], ["Si", 0.1667, 1.0, 0.489], ["Si", 0.3333, 0.3333, 0.489], ["Si", 0.5, 0.6667, 0.489], ["Si", 0.5, 0.1667, 0.489], ["Si", 0.6667, 0.5, 0.489], ["Si", 0.8333, 0.8333, 0.489], ["Si", 0.6667, 1.0, 0.489], ["Si", 0.8333, 0.3333, 0.489], ["Si", 0.0, 0.6667, 0.489], ["Si", 0.0, 0.1667, 0.489], ["C", 0.1667, 0.6667, 0.4752], ["C", 0.3333, 0.0, 0.4752], ["C", 0.1667, 0.1667, 0.4752], ["C", 0.3333, 0.5, 0.4752], ["C", 0.5, 0.8333, 0.4752], ["C", 0.5, 0.3333, 0.4752], ["C", 0.6667, 0.6667, 0.4752], ["C", 0.8333, 0.0, 0.4752], ["C", 0.6667, 0.1667, 0.4752], ["C", 0.8333, 0.5, 0.4752], ["C", 0.0, 0.8333, 0.4752], ["C", 0.0, 0.3333, 0.4752], ["Si", 0.1667, 0.6667, 0.4339], ["Si", 0.3333, 0.0, 0.4339], ["Si", 0.1667, 0.1667, 0.4339], ["Si", 0.3333, 0.5, 0.4339], ["Si", 0.5, 0.8333, 0.4339], ["Si", 0.5, 0.3333, 0.4339], ["Si", 0.6667, 0.6667, 0.4339], ["Si", 0.8333, 0.0, 0.4339], ["Si", 0.6667, 0.1667, 0.4339], ["Si", 0.8333, 0.5, 0.4339], ["Si", 0.0, 0.8333, 0.4339], ["Si", 0.0, 0.3333, 0.4339], ["C", 1.0, 0.5, 0.4203], ["C", 0.1667, 0.8333, 0.4203], ["C", 0.0, 0.0, 0.4203], ["C", 0.1667, 0.3333, 0.4203], ["C", 0.3333, 0.6667, 0.4203], ["C", 0.3333, 0.1667, 0.4203], ["C", 0.5, 0.5, 0.4203], ["C", 0.6667, 0.8333, 0.4203], ["C", 0.5, 1.0, 0.4203], ["C", 0.6667, 0.3333, 0.4203], ["C", 0.8333, 0.6667, 0.4203], ["C", 0.8333, 0.1667, 0.4203], ["Si", 1.0, 0.5, 0.3789], ["Si", 0.1667, 0.8333, 0.3789], ["Si", 0.0, 0.0, 0.3789], ["Si", 0.1667, 0.3333, 0.3789], ["Si", 0.3333, 0.6667, 0.3789], ["Si", 0.3333, 0.1667, 0.3789], ["Si", 0.5, 0.5, 0.3789], ["Si", 0.6667, 0.8333, 0.3789], ["Si", 0.5, 1.0, 0.3789], ["Si", 0.6667, 0.3333, 0.3789], ["Si", 0.8333, 0.6667, 0.3789], ["Si", 0.8333, 0.1667, 0.3789], ["C", 0.1667, 0.6667, 0.3651], ["C", 0.3333, 0.0, 0.3651], ["C", 0.1667, 0.1667, 0.3651], ["C", 0.3333, 0.5, 0.3651], ["C", 0.5, 0.8333, 0.3651], ["C", 0.5, 0.3333, 0.3651], ["C", 0.6667, 0.6667, 0.3651], ["C", 0.8333, 0.0, 0.3651], ["C", 0.6667, 0.1667, 0.3651], ["C", 0.8333, 0.5, 0.3651], ["C", 0.0, 0.8333, 0.3651], ["C", 0.0, 0.3333, 0.3651], ["H", 0.1667, 0.6667, 0.3417], ["H", 0.3333, 0.0, 0.3417], ["H", 0.1667, 0.1667, 0.3417], ["H", 0.3333, 0.5, 0.3417], ["H", 0.5, 0.8333, 0.3417], ["H", 0.5, 0.3333, 0.3417], ["H", 0.6667, 0.6667, 0.3417], ["H", 0.8333, 0.0, 0.3417], ["H", 0.6667, 0.1667, 0.3417], ["H", 0.8333, 0.5, 0.3417], ["H", 0.0, 0.8333, 0.3417], ["H", 0.0, 0.3333, 0.3417], ["Si", 0.0055, 0.5069, 0.9992], ["Si", 0.1699, 0.8362, 0.0006], ["Si", 0.0033, 0.0062, 0.0013], ["Si", 0.1726, 0.3378, 1.0], ["Si", 0.3364, 0.6712, 0.0006], ["Si", 0.3378, 0.1748, 0.9998], ["Si", 0.5052, 0.5065, 0.9996], ["Si", 0.669, 0.8368, 0.9995], ["Si", 0.5053, 0.0054, 0.9996], ["Si", 0.6724, 0.3383, 0.9995], ["Si", 0.836, 0.6716, 0.0003], ["Si", 0.838, 0.1722, 0.9991], ["C", 0.1693, 0.6703, 0.0143], ["C", 0.3367, 0.0056, 0.0126], ["C", 0.1709, 0.1721, 0.0143], ["C", 0.3369, 0.5036, 0.0138], ["C", 0.5032, 0.8378, 0.0136], ["C", 0.5056, 0.3386, 0.0134], ["C", 0.6699, 0.6708, 0.0138], ["C", 0.8349, 0.0046, 0.0134], ["C", 0.6718, 0.1719, 0.0135], ["C", 0.8378, 0.5048, 0.0132], ["C", 0.0028, 0.8372, 0.0139], ["C", 0.0053, 0.3386, 0.0125], ["Si", 0.1667, 0.667, 0.0552], ["Si", 0.334, 0.0012, 0.0546], ["Si", 0.1676, 0.1679, 0.0553], ["Si", 0.3338, 0.5003, 0.055], ["Si", 0.5007, 0.8342, 0.0549], ["Si", 0.5011, 0.3342, 0.0548], ["Si", 0.667, 0.6671, 0.055], ["Si", 0.8331, 0.0008, 0.0548], ["Si", 0.6676, 0.1675, 0.0548], ["Si", 0.834, 0.5007, 0.0548], ["Si", 0.0003, 0.8336, 0.0551], ["Si", 0.0011, 0.3343, 0.0546], ["C", 0.1667, 0.5, 0.0687], ["C", 0.3333, 0.8333, 0.0687], ["C", 0.1667, 1.0, 0.0687], ["C", 0.3333, 0.3333, 0.0687], ["C", 0.5, 0.6667, 0.0687], ["C", 0.5, 0.1667, 0.0687], ["C", 0.6667, 0.5, 0.0687], ["C", 0.8333, 0.8333, 0.0687], ["C", 0.6667, 1.0, 0.0687], ["C", 0.8333, 0.3333, 0.0687], ["C", 0.0, 0.6667, 0.0687], ["C", 0.0, 0.1667, 0.0687], ["Si", 0.1667, 0.5, 0.1101], ["Si", 0.3333, 0.8333, 0.1101], ["Si", 0.1667, 1.0, 0.1101], ["Si", 0.3333, 0.3333, 0.1101], ["Si", 0.5, 0.6667, 0.1101], ["Si", 0.5, 0.1667, 0.1101], ["Si", 0.6667, 0.5, 0.1101], ["Si", 0.8333, 0.8333, 0.1101], ["Si", 0.6667, 1.0, 0.1101], ["Si", 0.8333, 0.3333, 0.1101], ["Si", 0.0, 0.6667, 0.1101], ["Si", 0.0, 0.1667, 0.1101], ["C", 0.1667, 0.6667, 0.1239], ["C", 0.3333, 0.0, 0.1239], ["C", 0.1667, 0.1667, 0.1239], ["C", 0.3333, 0.5, 0.1239], ["C", 0.5, 0.8333, 0.1239], ["C", 0.5, 0.3333, 0.1239], ["C", 0.6667, 0.6667, 0.1239], ["C", 0.8333, 0.0, 0.1239], ["C", 0.6667, 0.1667, 0.1239], ["C", 0.8333, 0.5, 0.1239], ["C", 0.0, 0.8333, 0.1239], ["C", 0.0, 0.3333, 0.1239], ["Si", 0.1667, 0.6667, 0.1651], ["Si", 0.3333, 0.0, 0.1651], ["Si", 0.1667, 0.1667, 0.1651], ["Si", 0.3333, 0.5, 0.1651], ["Si", 0.5, 0.8333, 0.1651], ["Si", 0.5, 0.3333, 0.1651], ["Si", 0.6667, 0.6667, 0.1651], ["Si", 0.8333, 0.0, 0.1651], ["Si", 0.6667, 0.1667, 0.1651], ["Si", 0.8333, 0.5, 0.1651], ["Si", 0.0, 0.8333, 0.1651], ["Si", 0.0, 0.3333, 0.1651], ["C", 1.0, 0.5, 0.1788], ["C", 0.1667, 0.8333, 0.1788], ["C", 0.0, 0.0, 0.1788], ["C", 0.1667, 0.3333, 0.1788], ["C", 0.3333, 0.6667, 0.1788], ["C", 0.3333, 0.1667, 0.1788], ["C", 0.5, 0.5, 0.1788], ["C", 0.6667, 0.8333, 0.1788], ["C", 0.5, 1.0, 0.1788], ["C", 0.6667, 0.3333, 0.1788], ["C", 0.8333, 0.6667, 0.1788], ["C", 0.8333, 0.1667, 0.1788], ["Si", 1.0, 0.5, 0.2202], ["Si", 0.1667, 0.8333, 0.2202], ["Si", 0.0, 0.0, 0.2202], ["Si", 0.1667, 0.3333, 0.2202], ["Si", 0.3333, 0.6667, 0.2202], ["Si", 0.3333, 0.1667, 0.2202], ["Si", 0.5, 0.5, 0.2202], ["Si", 0.6667, 0.8333, 0.2202], ["Si", 0.5, 1.0, 0.2202], ["Si", 0.6667, 0.3333, 0.2202], ["Si", 0.8333, 0.6667, 0.2202], ["Si", 0.8333, 0.1667, 0.2202], ["C", 0.1667, 0.6667, 0.2339], ["C", 0.3333, 0.0, 0.2339], ["C", 0.1667, 0.1667, 0.2339], ["C", 0.3333, 0.5, 0.2339], ["C", 0.5, 0.8333, 0.2339], ["C", 0.5, 0.3333, 0.2339], ["C", 0.6667, 0.6667, 0.2339], ["C", 0.8333, 0.0, 0.2339], ["C", 0.6667, 0.1667, 0.2339], ["C", 0.8333, 0.5, 0.2339], ["C", 0.0, 0.8333, 0.2339], ["C", 0.0, 0.3333, 0.2339], ["H", 0.1667, 0.6667, 0.2573], ["H", 0.3333, 0.0, 0.2573], ["H", 0.1667, 0.1667, 0.2573], ["H", 0.3333, 0.5, 0.2573], ["H", 0.5, 0.8333, 0.2573], ["H", 0.5, 0.3333, 0.2573], ["H", 0.6667, 0.6667, 0.2573], ["H", 0.8333, 0.0, 0.2573], ["H", 0.6667, 0.1667, 0.2573], ["H", 0.8333, 0.5, 0.2573], ["H", 0.0, 0.8333, 0.2573], ["H", 0.0, 0.3333, 0.2573], ["O", 0.3105, 0.6802, 0.8653], ["O", 0.054, 0.2045, 0.8981], ["O", 0.8299, 0.1742, 0.6362], ["Zr", 0.6526, 0.1596, 0.9346], ["O", 0.0156, 0.2814, 0.6896], ["O", 0.8396, 0.9702, 0.8669], ["O", 0.3399, 0.2027, 0.964], ["Zr", 0.5078, 0.8162, 0.6633], ["N", 0.9261, 0.8911, 0.7338], ["O", 0.4074, 0.5247, 0.8415], ["O", 0.0175, 0.6907, 0.9171], ["O", 0.1694, 0.4939, 0.9141], ["Zr", 0.7765, 0.7322, 0.7597], ["O", 0.2039, 0.7008, 0.7601], ["O", 0.1648, 0.8283, 0.9645], ["O", 0.4845, 0.1795, 0.6839], ["O", 0.8241, 0.6768, 0.633], ["N", 0.0029, 0.5287, 0.639], ["O", 0.5022, 0.5053, 0.6339], ["Zr", 0.0557, 0.1232, 0.855], ["O", 0.1882, 0.3351, 0.9625], ["Zr", 0.6342, 0.6805, 0.9331], ["Zr", 0.3524, 0.15, 0.8892], ["O", 0.5109, 0.9983, 0.6357], ["O", 0.1475, 0.2017, 0.7534], ["Zr", 0.3021, 0.6797, 0.821], ["Si", 0.3444, 0.1738, 0.6698], ["O", 0.0133, 0.158, 0.8118], ["O", 0.6316, 0.5644, 0.8031], ["Si", 0.6371, 0.8758, 0.7837], ["Si", 0.1448, 0.7993, 0.7773], ["O", 0.972, 0.7571, 0.7803], ["Zr", 0.8572, 0.7867, 0.8742], ["O", 0.8514, 0.3537, 0.9166], ["Si", 0.4787, 0.4949, 0.6689], ["O", 0.0114, 0.5157, 0.963], ["Zr", 0.8158, 0.5419, 0.6632], ["O", 0.6165, 0.7801, 0.7542], ["Si", 0.3056, 0.3475, 0.7514], ["O", 0.8096, 0.9064, 0.7892], ["O", 0.6857, 0.6928, 0.8505], ["O", 0.2728, 0.2496, 0.8626], ["Zr", 0.0759, 0.8789, 0.7132], ["O", 0.5186, 0.0201, 0.9643], ["Zr", 0.0412, 0.0296, 0.7781], ["O", 0.6209, 0.2028, 0.7439], ["Zr", 0.0117, 0.46, 0.6991], ["O", 0.8102, 0.1817, 0.8507], ["O", 0.6666, 0.4914, 0.7539], ["Zr", 0.9674, 0.3146, 0.8187], ["O", 0.1893, 0.928, 0.7517], ["O", 0.6869, 0.3431, 0.9632], ["O", 0.6205, 0.9896, 0.6863], ["Si", 0.7409, 0.0475, 0.8733], ["O", 0.1654, 0.3401, 0.6332], ["O", 0.8487, 0.8426, 0.9163], ["O", 0.7155, 0.5713, 0.9077], ["Zr", 0.6814, 0.1736, 0.6645], ["Si", 0.1609, 0.5282, 0.7628], ["Si", 0.5602, 0.6348, 0.8263], ["O", 0.1852, 0.064, 0.6846], ["O", 0.619, 0.4959, 0.6839], ["Si", 0.4422, 0.7913, 0.8873], ["O", 0.959, 0.6752, 0.6943], ["O", 0.8271, 0.2831, 0.7871], ["O", 0.0116, 0.0128, 0.9661], ["O", 0.0215, 0.4535, 0.7409], ["Zr", 0.2786, 0.4418, 0.8788], ["N", 0.4949, 0.5022, 0.9618], ["Zr", 0.8321, 0.5166, 0.933], ["O", 0.3296, 0.1523, 0.6349], ["Zr", 0.5992, 0.3381, 0.7184], ["O", 0.4631, 0.6256, 0.6813], ["O", 0.1885, 0.0509, 0.8069], ["O", 0.6449, 0.8251, 0.6343], ["O", 0.7537, 0.0838, 0.9082], ["O", 0.5853, 0.2775, 0.7945], ["Si", 0.1657, 0.6714, 0.6487], ["O", 0.1758, 0.8216, 0.6357], ["O", 0.4967, 0.6851, 0.9024], ["O", 0.398, 0.366, 0.7812], ["Si", 0.5668, 0.4138, 0.7842], ["O", 0.107, 0.3697, 0.854], ["Si", 0.3478, 0.3485, 0.9493], ["O", 0.1993, 0.661, 0.6827], ["O", 0.5398, 0.2016, 0.9071], ["O", 0.1883, 0.0156, 0.9126], ["O", 0.3397, 0.0308, 0.8544], ["O", 0.9989, 0.0247, 0.6356], ["Zr", 0.9993, 0.2934, 0.9279], ["O", 0.6647, 0.8243, 0.9641], ["O", 0.6789, 0.3409, 0.6353], ["N", 0.1438, 0.4982, 0.7992], ["Zr", 0.0893, 0.1929, 0.6632], ["O", 0.4058, 0.3278, 0.727], ["N", 0.5222, 0.7564, 0.8094], ["Zr", 0.2006, 0.6816, 0.9348], ["O", 0.3175, 0.6822, 0.6333], ["O", 0.8462, 0.1841, 0.9631], ["Si", 0.661, 0.1904, 0.7776], ["O", 0.3261, 0.6721, 0.9654], ["O", 0.2775, 0.4857, 0.7481], ["Si", 0.2011, 0.9479, 0.8325], ["O", 0.5695, 0.9246, 0.8692], ["N", 0.7871, 0.3627, 0.6913], ["O", 0.3499, 0.3456, 0.9141], ["N", 0.2182, 0.8209, 0.8118], ["O", 0.6161, 0.0189, 0.783], ["N", 0.0497, 0.9137, 0.8536], ["Zr", 0.0339, 0.885, 0.9379], ["O", 0.8352, 0.6741, 0.9638], ["O", 0.3372, 0.3267, 0.6734], ["O", 0.3652, 0.8386, 0.9116]]}, "structure_after_r2scan": {"lattice_angstrom": [[9.228, 5.328, 0.0], [-9.228, 5.328, 0.0], [0.0, 0.0, 45.747]], "sites_fractional": [["Si", 0.9942, 0.4985, 0.6009], ["Si", 0.1649, 0.8313, 0.5992], ["Si", 0.9959, 0.0005, 0.5996], ["Si", 0.1643, 0.3331, 0.598], ["Si", 0.3285, 0.6662, 0.5966], ["Si", 0.3296, 0.162, 0.5991], ["Si", 0.498, 0.4982, 0.5987], ["Si", 0.6612, 0.8291, 0.5988], ["Si", 0.4987, 0.9973, 0.5994], ["Si", 0.6653, 0.3323, 0.599], ["Si", 0.8298, 0.6677, 0.5982], ["Si", 0.8304, 0.1647, 0.5995], ["C", 0.161, 0.6638, 0.5847], ["C", 0.3317, 0.9975, 0.5858], ["C", 0.1651, 0.1655, 0.5854], ["C", 0.3321, 0.5001, 0.5853], ["C", 0.4968, 0.8317, 0.5847], ["C", 0.4967, 0.3303, 0.586], ["C", 0.6629, 0.6648, 0.5848], ["C", 0.8288, 0.9974, 0.5857], ["C", 0.6641, 0.1652, 0.5855], ["C", 0.8305, 0.4996, 0.5855], ["C", 0.9995, 0.8347, 0.5862], ["C", 0.9966, 0.3329, 0.5859], ["Si", 0.1649, 0.6657, 0.5438], ["Si", 0.3331, 0.9993, 0.5442], ["Si", 0.1663, 0.1661, 0.5441], ["Si", 0.3333, 0.5, 0.5438], ["Si", 0.4997, 0.8334, 0.5437], ["Si", 0.4995, 0.3326, 0.5443], ["Si", 0.6659, 0.6663, 0.5439], ["Si", 0.8324, 0.9994, 0.5443], ["Si", 0.6662, 0.1663, 0.5442], ["Si", 0.8332, 0.4997, 0.5442], ["Si", 0.0003, 0.8339, 0.5444], ["Si", 0.9989, 0.3335, 0.5444], ["C", 0.1667, 0.5, 0.5304], ["C", 0.3333, 0.8333, 0.5304], ["C", 0.1667, 1.0, 0.5304], ["C", 0.3333, 0.3333, 0.5304], ["C", 0.5, 0.6667, 0.5304], ["C", 0.5, 0.1667, 0.5304], ["C", 0.6667, 0.5, 0.5304], ["C", 0.8333, 0.8333, 0.5304], ["C", 0.6667, 1.0, 0.5304], ["C", 0.8333, 0.3333, 0.5304], ["C", 0.0, 0.6667, 0.5304], ["C", 0.0, 0.1667, 0.5304], ["Si", 0.1667, 0.5, 0.489], ["Si", 0.3333, 0.8333, 0.489], ["Si", 0.1667, 1.0, 0.489], ["Si", 0.3333, 0.3333, 0.489], ["Si", 0.5, 0.6667, 0.489], ["Si", 0.5, 0.1667, 0.489], ["Si", 0.6667, 0.5, 0.489], ["Si", 0.8333, 0.8333, 0.489], ["Si", 0.6667, 1.0, 0.489], ["Si", 0.8333, 0.3333, 0.489], ["Si", 0.0, 0.6667, 0.489], ["Si", 0.0, 0.1667, 0.489], ["C", 0.1667, 0.6667, 0.4752], ["C", 0.3333, 0.0, 0.4752], ["C", 0.1667, 0.1667, 0.4752], ["C", 0.3333, 0.5, 0.4752], ["C", 0.5, 0.8333, 0.4752], ["C", 0.5, 0.3333, 0.4752], ["C", 0.6667, 0.6667, 0.4752], ["C", 0.8333, 0.0, 0.4752], ["C", 0.6667, 0.1667, 0.4752], ["C", 0.8333, 0.5, 0.4752], ["C", 0.0, 0.8333, 0.4752], ["C", 0.0, 0.3333, 0.4752], ["Si", 0.1667, 0.6667, 0.4339], ["Si", 0.3333, 0.0, 0.4339], ["Si", 0.1667, 0.1667, 0.4339], ["Si", 0.3333, 0.5, 0.4339], ["Si", 0.5, 0.8333, 0.4339], ["Si", 0.5, 0.3333, 0.4339], ["Si", 0.6667, 0.6667, 0.4339], ["Si", 0.8333, 0.0, 0.4339], ["Si", 0.6667, 0.1667, 0.4339], ["Si", 0.8333, 0.5, 0.4339], ["Si", 0.0, 0.8333, 0.4339], ["Si", 0.0, 0.3333, 0.4339], ["C", 1.0, 0.5, 0.4203], ["C", 0.1667, 0.8333, 0.4203], ["C", 0.0, 0.0, 0.4203], ["C", 0.1667, 0.3333, 0.4203], ["C", 0.3333, 0.6667, 0.4203], ["C", 0.3333, 0.1667, 0.4203], ["C", 0.5, 0.5, 0.4203], ["C", 0.6667, 0.8333, 0.4203], ["C", 0.5, 1.0, 0.4203], ["C", 0.6667, 0.3333, 0.4203], ["C", 0.8333, 0.6667, 0.4203], ["C", 0.8333, 0.1667, 0.4203], ["Si", 1.0, 0.5, 0.3789], ["Si", 0.1667, 0.8333, 0.3789], ["Si", 0.0, 0.0, 0.3789], ["Si", 0.1667, 0.3333, 0.3789], ["Si", 0.3333, 0.6667, 0.3789], ["Si", 0.3333, 0.1667, 0.3789], ["Si", 0.5, 0.5, 0.3789], ["Si", 0.6667, 0.8333, 0.3789], ["Si", 0.5, 1.0, 0.3789], ["Si", 0.6667, 0.3333, 0.3789], ["Si", 0.8333, 0.6667, 0.3789], ["Si", 0.8333, 0.1667, 0.3789], ["C", 0.1667, 0.6667, 0.3651], ["C", 0.3333, 0.0, 0.3651], ["C", 0.1667, 0.1667, 0.3651], ["C", 0.3333, 0.5, 0.3651], ["C", 0.5, 0.8333, 0.3651], ["C", 0.5, 0.3333, 0.3651], ["C", 0.6667, 0.6667, 0.3651], ["C", 0.8333, 0.0, 0.3651], ["C", 0.6667, 0.1667, 0.3651], ["C", 0.8333, 0.5, 0.3651], ["C", 0.0, 0.8333, 0.3651], ["C", 0.0, 0.3333, 0.3651], ["H", 0.1667, 0.6667, 0.3417], ["H", 0.3333, 0.0, 0.3417], ["H", 0.1667, 0.1667, 0.3417], ["H", 0.3333, 0.5, 0.3417], ["H", 0.5, 0.8333, 0.3417], ["H", 0.5, 0.3333, 0.3417], ["H", 0.6667, 0.6667, 0.3417], ["H", 0.8333, 0.0, 0.3417], ["H", 0.6667, 0.1667, 0.3417], ["H", 0.8333, 0.5, 0.3417], ["H", 0.0, 0.8333, 0.3417], ["H", 0.0, 0.3333, 0.3417], ["Si", 0.004, 0.5031, 0.9996], ["Si", 0.1693, 0.8326, 0.0003], ["Si", 0.0025, 0.0019, 0.0009], ["Si", 0.1708, 0.3334, 0.9998], ["Si", 0.3346, 0.6671, 0.0008], ["Si", 0.336, 0.1704, 0.9999], ["Si", 0.502, 0.5007, 0.9998], ["Si", 0.6678, 0.834, 0.0003], ["Si", 0.5036, 0.0013, 0.9998], ["Si", 0.67, 0.3328, 0.9997], ["Si", 0.834, 0.6672, 0.0006], ["Si", 0.8369, 0.1681, 0.9992], ["C", 0.1683, 0.6673, 0.0144], ["C", 0.3355, 0.0022, 0.0126], ["C", 0.1692, 0.1681, 0.0142], ["C", 0.3349, 0.4999, 0.0138], ["C", 0.5015, 0.8343, 0.0138], ["C", 0.504, 0.3342, 0.0136], ["C", 0.668, 0.667, 0.0139], ["C", 0.835, 0.0015, 0.0135], ["C", 0.6705, 0.1678, 0.0136], ["C", 0.8356, 0.5006, 0.0133], ["C", 0.0019, 0.8335, 0.0137], ["C", 0.0041, 0.3351, 0.0125], ["Si", 0.1666, 0.6666, 0.0552], ["Si", 0.3336, 0.0005, 0.0546], ["Si", 0.1672, 0.1671, 0.0552], ["Si", 0.3333, 0.4996, 0.055], ["Si", 0.5002, 0.8336, 0.0549], ["Si", 0.5009, 0.3334, 0.0548], ["Si", 0.6665, 0.6663, 0.055], ["Si", 0.8333, 0.0003, 0.0548], ["Si", 0.6674, 0.1668, 0.0548], ["Si", 0.8336, 0.4999, 0.0548], ["Si", 0.0001, 0.833, 0.055], ["Si", 0.001, 0.3336, 0.0545], ["C", 0.1667, 0.5, 0.0687], ["C", 0.3333, 0.8333, 0.0687], ["C", 0.1667, 1.0, 0.0687], ["C", 0.3333, 0.3333, 0.0687], ["C", 0.5, 0.6667, 0.0687], ["C", 0.5, 0.1667, 0.0687], ["C", 0.6667, 0.5, 0.0687], ["C", 0.8333, 0.8333, 0.0687], ["C", 0.6667, 1.0, 0.0687], ["C", 0.8333, 0.3333, 0.0687], ["C", 0.0, 0.6667, 0.0687], ["C", 0.0, 0.1667, 0.0687], ["Si", 0.1667, 0.5, 0.1101], ["Si", 0.3333, 0.8333, 0.1101], ["Si", 0.1667, 1.0, 0.1101], ["Si", 0.3333, 0.3333, 0.1101], ["Si", 0.5, 0.6667, 0.1101], ["Si", 0.5, 0.1667, 0.1101], ["Si", 0.6667, 0.5, 0.1101], ["Si", 0.8333, 0.8333, 0.1101], ["Si", 0.6667, 1.0, 0.1101], ["Si", 0.8333, 0.3333, 0.1101], ["Si", 0.0, 0.6667, 0.1101], ["Si", 0.0, 0.1667, 0.1101], ["C", 0.1667, 0.6667, 0.1239], ["C", 0.3333, 0.0, 0.1239], ["C", 0.1667, 0.1667, 0.1239], ["C", 0.3333, 0.5, 0.1239], ["C", 0.5, 0.8333, 0.1239], ["C", 0.5, 0.3333, 0.1239], ["C", 0.6667, 0.6667, 0.1239], ["C", 0.8333, 0.0, 0.1239], ["C", 0.6667, 0.1667, 0.1239], ["C", 0.8333, 0.5, 0.1239], ["C", 0.0, 0.8333, 0.1239], ["C", 0.0, 0.3333, 0.1239], ["Si", 0.1667, 0.6667, 0.1651], ["Si", 0.3333, 0.0, 0.1651], ["Si", 0.1667, 0.1667, 0.1651], ["Si", 0.3333, 0.5, 0.1651], ["Si", 0.5, 0.8333, 0.1651], ["Si", 0.5, 0.3333, 0.1651], ["Si", 0.6667, 0.6667, 0.1651], ["Si", 0.8333, 0.0, 0.1651], ["Si", 0.6667, 0.1667, 0.1651], ["Si", 0.8333, 0.5, 0.1651], ["Si", 0.0, 0.8333, 0.1651], ["Si", 0.0, 0.3333, 0.1651], ["C", 1.0, 0.5, 0.1788], ["C", 0.1667, 0.8333, 0.1788], ["C", 0.0, 0.0, 0.1788], ["C", 0.1667, 0.3333, 0.1788], ["C", 0.3333, 0.6667, 0.1788], ["C", 0.3333, 0.1667, 0.1788], ["C", 0.5, 0.5, 0.1788], ["C", 0.6667, 0.8333, 0.1788], ["C", 0.5, 1.0, 0.1788], ["C", 0.6667, 0.3333, 0.1788], ["C", 0.8333, 0.6667, 0.1788], ["C", 0.8333, 0.1667, 0.1788], ["Si", 1.0, 0.5, 0.2202], ["Si", 0.1667, 0.8333, 0.2202], ["Si", 0.0, 0.0, 0.2202], ["Si", 0.1667, 0.3333, 0.2202], ["Si", 0.3333, 0.6667, 0.2202], ["Si", 0.3333, 0.1667, 0.2202], ["Si", 0.5, 0.5, 0.2202], ["Si", 0.6667, 0.8333, 0.2202], ["Si", 0.5, 1.0, 0.2202], ["Si", 0.6667, 0.3333, 0.2202], ["Si", 0.8333, 0.6667, 0.2202], ["Si", 0.8333, 0.1667, 0.2202], ["C", 0.1667, 0.6667, 0.2339], ["C", 0.3333, 0.0, 0.2339], ["C", 0.1667, 0.1667, 0.2339], ["C", 0.3333, 0.5, 0.2339], ["C", 0.5, 0.8333, 0.2339], ["C", 0.5, 0.3333, 0.2339], ["C", 0.6667, 0.6667, 0.2339], ["C", 0.8333, 0.0, 0.2339], ["C", 0.6667, 0.1667, 0.2339], ["C", 0.8333, 0.5, 0.2339], ["C", 0.0, 0.8333, 0.2339], ["C", 0.0, 0.3333, 0.2339], ["H", 0.1667, 0.6667, 0.2573], ["H", 0.3333, 0.0, 0.2573], ["H", 0.1667, 0.1667, 0.2573], ["H", 0.3333, 0.5, 0.2573], ["H", 0.5, 0.8333, 0.2573], ["H", 0.5, 0.3333, 0.2573], ["H", 0.6667, 0.6667, 0.2573], ["H", 0.8333, 0.0, 0.2573], ["H", 0.6667, 0.1667, 0.2573], ["H", 0.8333, 0.5, 0.2573], ["H", 0.0, 0.8333, 0.2573], ["H", 0.0, 0.3333, 0.2573], ["O", 0.3236, 0.6574, 0.8678], ["O", 0.0538, 0.2108, 0.8914], ["O", 0.8262, 0.166, 0.6353], ["Zr", 0.6505, 0.1465, 0.9348], ["O", 0.0049, 0.266, 0.6875], ["O", 0.8373, 0.9452, 0.8672], ["O", 0.3375, 0.1953, 0.9641], ["Zr", 0.5009, 0.8033, 0.6635], ["N", 0.9147, 0.8563, 0.735], ["O", 0.3847, 0.4821, 0.8401], ["O", 0.0157, 0.6796, 0.9179], ["O", 0.1598, 0.475, 0.9146], ["Zr", 0.7594, 0.6942, 0.7602], ["O", 0.1826, 0.6655, 0.758], ["O", 0.1647, 0.8227, 0.9642], ["O", 0.4772, 0.1598, 0.683], ["O", 0.8218, 0.6692, 0.6336], ["N", 0.0012, 0.5212, 0.6392], ["O", 0.4985, 0.4937, 0.6343], ["Zr", 0.0505, 0.0605, 0.8517], ["O", 0.1853, 0.3268, 0.9624], ["Zr", 0.6383, 0.6744, 0.9364], ["Zr", 0.3502, 0.1321, 0.8877], ["O", 0.5074, 0.991, 0.6354], ["O", 0.1345, 0.1611, 0.7541], ["Zr", 0.2718, 0.6129, 0.8234], ["Si", 0.3355, 0.1562, 0.6703], ["O", 0.0042, 0.1244, 0.8127], ["O", 0.6152, 0.5251, 0.804], ["Si", 0.6184, 0.8373, 0.7845], ["Si", 0.1251, 0.7559, 0.7783], ["O", 0.952, 0.715, 0.7807], ["Zr", 0.8282, 0.7423, 0.8769], ["O", 0.8495, 0.3428, 0.9171], ["Si", 0.4716, 0.48, 0.6692], ["O", 0.0074, 0.5114, 0.9635], ["Zr", 0.8038, 0.5283, 0.6631], ["O", 0.6022, 0.7438, 0.7546], ["Si", 0.2907, 0.3092, 0.7508], ["O", 0.7932, 0.8677, 0.79], ["O", 0.6628, 0.658, 0.851], ["O", 0.2561, 0.2189, 0.8613], ["Zr", 0.0705, 0.8541, 0.7147], ["O", 0.5155, 0.0125, 0.9645], ["Zr", 0.0255, 0.9877, 0.7783], ["O", 0.6136, 0.1731, 0.7435], ["Zr", 0.0039, 0.4469, 0.6965], ["O", 0.8114, 0.1635, 0.8512], ["O", 0.6504, 0.4561, 0.7543], ["Zr", 0.9588, 0.2843, 0.8184], ["O", 0.1722, 0.8989, 0.7556], ["O", 0.6835, 0.3323, 0.9632], ["O", 0.619, 0.9784, 0.6858], ["Si", 0.7475, 0.0316, 0.8741], ["O", 0.1651, 0.3339, 0.6336], ["O", 0.847, 0.8311, 0.9172], ["O", 0.7159, 0.559, 0.908], ["Zr", 0.6768, 0.1592, 0.6633], ["Si", 0.1489, 0.4937, 0.7595], ["Si", 0.5404, 0.5964, 0.8263], ["O", 0.178, 0.0447, 0.6852], ["O", 0.61, 0.4797, 0.6849], ["Si", 0.4495, 0.7791, 0.8884], ["O", 0.9504, 0.654, 0.6947], ["O", 0.8131, 0.2508, 0.7877], ["O", 0.0113, 0.0041, 0.9655], ["O", 0.0092, 0.4221, 0.7378], ["Zr", 0.2486, 0.4085, 0.8782], ["N", 0.491, 0.4923, 0.9621], ["Zr", 0.8316, 0.5045, 0.9342], ["O", 0.3203, 0.1433, 0.6351], ["Zr", 0.5914, 0.3091, 0.7183], ["O", 0.4546, 0.6109, 0.6812], ["O", 0.1515, 0.9983, 0.8127], ["O", 0.639, 0.8154, 0.6344], ["O", 0.7673, 0.0782, 0.9088], ["O", 0.5665, 0.2386, 0.7941], ["Si", 0.1626, 0.6667, 0.6485], ["O", 0.1729, 0.8161, 0.6355], ["O", 0.5203, 0.693, 0.9051], ["O", 0.3816, 0.3323, 0.781], ["Si", 0.5496, 0.3767, 0.7845], ["O", 0.1097, 0.4172, 0.8498], ["Si", 0.344, 0.3396, 0.9489], ["O", 0.1975, 0.6601, 0.6826], ["O", 0.5364, 0.184, 0.9069], ["O", 0.18, 0.0117, 0.9107], ["O", 0.3141, 0.9861, 0.8563], ["O", 0.9944, 0.0159, 0.6351], ["Zr", 0.9903, 0.272, 0.9263], ["O", 0.6648, 0.8239, 0.9649], ["O", 0.6754, 0.3339, 0.6351], ["N", 0.1306, 0.4542, 0.7949], ["Zr", 0.0872, 0.1813, 0.6626], ["O", 0.3925, 0.2872, 0.7272], ["N", 0.5006, 0.7152, 0.8093], ["Zr", 0.1976, 0.6679, 0.9346], ["O", 0.3135, 0.6752, 0.6332], ["O", 0.8431, 0.1761, 0.9631], ["Si", 0.6482, 0.1559, 0.7774], ["O", 0.3231, 0.6639, 0.9656], ["O", 0.2627, 0.4462, 0.7448], ["Si", 0.1751, 0.8867, 0.8353], ["O", 0.5744, 0.9167, 0.8706], ["N", 0.7786, 0.3476, 0.6906], ["O", 0.3414, 0.3322, 0.9137], ["N", 0.1934, 0.7665, 0.813], ["O", 0.6032, 0.984, 0.7827], ["N", 0.0228, 0.848, 0.8562], ["Zr", 0.0342, 0.8761, 0.9373], ["O", 0.8299, 0.6653, 0.9641], ["O", 0.3314, 0.3119, 0.6743], ["O", 0.364, 0.8233, 0.9117]]}, "definitions": "The barrier for holes is the channel's valence edge less the insulator's, and that for electrons is the insulator's conduction edge less the channel's. By our own rule, the glass's valence edge passes over one filled level for every 20 anions, which in oxides usually puts it 0.2 to 0.7 eV under the highest, and with nitrogen can put it further. Its conduction edge passes over up to as many empty levels that are spread over fewer than ten atoms.", "run_times": ["r²SCAN and HSE06 on the channel's crystal (8 atoms): 8 s on 16 vCPUs (Intel Xeon).", "melt, quench and vibrations of the glass with PET-MAD, 6 runs (102 atoms): 2,587 to 2,703 s each on 4 vCPUs (AMD EPYC).", "r²SCAN relaxation of the glass in the DFT code, 6 runs (102 atoms): 166 to 780 s each on 16 vCPUs (AMD EPYC, Intel Xeon).", "levels of the glass in the DFT code, once with HSE06 and twice with dielectric-dependent PBE0, 6 runs (102 atoms): 200 to 334 s each on 16 vCPUs (AMD EPYC, Intel Xeon).", "melt and quench of the insulator on the channel with PET-MAD, 10 runs (281 atoms): 1,147 to 3,173 s each on 16 vCPUs (AMD EPYC).", "r²SCAN relaxation of the stack in the DFT code, 10 runs (377 atoms): 172 to 759 s each on 16 vCPUs (AMD EPYC, Intel Xeon)."]}